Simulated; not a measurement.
{"series": "RuOF* → RuO* + F* on Ru(0001)", "what_changes": "the layer that covers the face", "about": "These values are gathered from the members' own records, and the series may have further members that aren't given here. A pair of members is compared in the methods that have both. The methods disagree on it if two put it in opposite orders, each by more than any stated margin, and it's otherwise too close to tell if one is within that margin. Signs are counted likewise. A percentage is null where the mean size is within the margin. Agreement between methods doesn't show that they're right.", "quantities": [{"quantity": "the top above the reactants, in eV", "methods_and_checks": ["Plane-wave PAW DFT. rev-vdW-DF2 made the structures and vibrations, from starts that learned potentials proposed, and r²SCAN+rVV10, optB88-vdW and RPBE are single points on those structures. optB88-vdW is close kin to rev-vdW-DF2, so their agreement shows little. RPBE has no dispersion, so it binds large fragments too weakly, to the slab and to each other. A star marks what is adsorbed. Energies are electronic, with no zero-point energy unless they say so. PET-MAD ran with D3 dispersion. A covered cell keeps its whole layer, and no barrier to getting through that is counted. Against 15 barriers of small molecules on Ru, Rh, Ir and NiAl, derived from measurements (three are those of functionals that match molecular beams, one of them RPBE), the mean absolute error was 0.41 eV (46% of the mean size) in rev-vdW-DF2, 0.50 (55%) in r²SCAN+rVV10, 0.35 (39%) in optB88-vdW and 0.16 (18%) in RPBE. On average rev-vdW-DF2 put the 7 from the gas 0.56 eV (77%) too low, the 5 splittings on the surface 0.29 eV (31%) too low and the 3 recombinations 0.28 eV (22%) too high. In rev-vdW-DF2, 29 differences between them of over 0.2 eV (0.87 on average) were 58% off, and 86% had the right sign. So rev-vdW-DF2 missed our pass mark (0.2 eV and 25%, with differences under 50% off and 85% right in sign). RPBE met it. Trends between faces are barely tested. No measured case had a halogen, a precursor or a large ligand, or was on Mo or a silicide. That check is of clean faces. Among spectators only two values were checked, water's binding among O on Ru and CO's barrier to burning among O on Rh (with 0.44 of a layer, against the measured 0.5), and the mean absolute error was 0.18 eV (20% of the mean size) in rev-vdW-DF2, 0.33 (37%) in r²SCAN+rVV10, 0.18 (21%) in optB88-vdW and 0.27 (30%) in RPBE. These are too few for a pass."], "members": [{"member": "none", "rev-vdW-DF2": 0.83, "r²SCAN+rVV10": 0.77, "optB88-vdW": 0.82, "RPBE": 0.98}, {"member": "I*, 6 in the cell, or 5.9 a nm²", "note": "Its own record lists doubts.", "rev-vdW-DF2": 0.79, "r²SCAN+rVV10": 0.73, "optB88-vdW": 0.7, "RPBE": 0.94}, {"member": "N*, 6 in the cell, or 5.9 a nm²", "note": "Its own record lists doubts.", "rev-vdW-DF2": 1.03, "r²SCAN+rVV10": 1.16, "optB88-vdW": 1.03, "RPBE": 1.28}, {"member": "O*, 8 in the cell, or 7.9 a nm²", "note": "Its own record lists doubts.", "rev-vdW-DF2": 1.28, "r²SCAN+rVV10": 1.37, "optB88-vdW": 1.25, "RPBE": 1.17}, {"member": "Zn*, 14 in the cell, or 13.8 a nm²", "note": "Its own record lists doubts.", "rev-vdW-DF2": 0.17, "r²SCAN+rVV10": 0.19, "optB88-vdW": 0.15, "RPBE": 0.12}, {"member": "B*, 24 in the cell, or 23.6 a nm²", "note": "On the lowest proposed path DFT couldn't converge this step's saddle, so the barrier is only an estimate, which may be too high or too low. Its own record lists doubts. ", "r²SCAN+rVV10": 0.13, "optB88-vdW": 0.04, "RPBE": 0.06}]}]}